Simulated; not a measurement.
{"material": "amorphous Si₆₃Al₃₇ oxynitride with 17% N", "family": "silicate glasses and oxynitrides", "design": {"base": "Si", "second": "Al", "second_percent": 37, "third": null, "third_percent": 0, "fourth": null, "fourth_percent": 0, "nitrogen": 17}, "nominal_atomic_percent": {"Al": 13.84, "N": 10.64, "O": 51.95, "Si": 23.57}, "method": "One cell of this glass, which learned potentials quenched from the melt and DFT then relaxed. One cell's values scatter about the glass's. Springs kept the hot anions from pairing. So fast a quench leaves more disorder than a real glass has, and the composition may really crystallise or unmix. VASP then calculated the cells in r²SCAN+rVV10 at one k-point, without spin. A cell counts as relaxed if no force is over 0.15 eV/Å. A learned potential proposes how the ions follow a strain or a field, and directions in which it slides are pinned. That can leave one cell's modulus a fifth too high. The moduli are Voigt's averages, an upper bound. Neighbours are counted within 1.32 times the cation's usual distance to its three nearest anions, and their means are over the cations. The mean bond length averages each kind of bond's median. The formation energy is from the elements' crystals and molecules, whose runs had their own cutoff and k-meshes, with no correction. The electrons' responses are plain r²SCAN's. The spectrum is of independent electrons on a finer mesh, with the empty bands raised by HSE06's shift. Tauc's line is fitted where α is 30,000 to 200,000 per cm, and no gap is given where it ends well below the cells' lowest transitions. The index is at 633 nm, from ε∞ in a finite field, with that spectrum's dispersion.", "check_against_measurements": {"summary": "Against measurements on dense films and bulk glasses of oxides and oxynitrides, this method's mean error, and its root-mean-square error in a change, were: density 1% low and 5% (45 cases); Young's modulus 18% low and 21% (29 cases); index 1% high and 3% (34 cases); dielectric constant κ 3% low and 37% (76 cases); Tauc gap 13% low and 23% (31 cases, and 1 with no value). Over amorphous materials of all sorts, they were 1% high and 2% for 50 bond lengths, and 1% high and 13% for 53 coordination numbers. No formation energy or thermal conductivity was compared.", "properties": {"density": {"bar": "met", "least_change_taken_as_resolved": "12%"}, "Young's modulus": {"bar": "missed, with an error in a change of 21% (23% among films), against a bar of 11% and 64% for predicting no change", "least_change_taken_as_resolved": "26%"}, "refractive index": {"bar": "missed, with an error in a change of 4.1% among films, against a bar of 3.5% and 19% for predicting no change", "least_change_taken_as_resolved": "7%"}, "dielectric constant κ": {"bar": "missed, with an error in a change of 37% (45% among films), against a bar of 15% and 90% for predicting no change", "least_change_taken_as_resolved": "57%"}, "Tauc gap": {"bar": "missed, with an error in a change of 23%, against a bar of 9% and 39% for predicting no change", "least_change_taken_as_resolved": "26%"}, "mean bond length": {"bar": "missed, with an error in a change of 2.7% among films, against a bar of 2% and 22% for predicting no change", "least_change_taken_as_resolved": "4%"}, "mean coordination number": {"bar": "missed, with an error in a change of 13% (15% among films), against a bar of 10% and 69% for predicting no change", "least_change_taken_as_resolved": "17%"}}}, "atoms_in_the_cell": {"Al": 13, "N": 11, "O": 51, "Si": 24}, "density_g_per_cm3": 2.487, "youngs_modulus_gpa": 89.49, "mean_coordination": 4.0, "mean_bond_length_angstrom": 1.699, "formation_energy_ev_per_atom": -2.581, "static_dielectric_constant": 5.253, "refractive_index": 1.599, "tauc_gap_ev": 5.446, "bulk_modulus_gpa": 53.956, "shear_modulus_gpa": 36.569, "electronic_dielectric_constant": 2.516, "hse06_gap_between_levels_at_gamma_ev": 4.882, "failures": [], "structure_from_the_learned_potential": {"cubic_cell_side_angstrom": 11.027, "positions_angstrom": {"Al": [[4.765, 10.596, 3.806], [6.52, 4.741, 6.04], [6.627, 2.178, 2.004], [8.554, 5.604, 8.114], [3.782, 3.254, 5.356], [10.142, 3.683, 9.191], [9.726, 2.888, 0.999], [8.014, 4.832, 2.594], [5.375, 5.016, 3.154], [3.115, 0.394, 8.117], [9.972, 9.779, 8.089], [2.561, 10.357, 10.83], [1.539, 8.56, 9.102]], "N": [[9.58, 10.418, 3.969], [5.57, 1.903, 0.42], [1.386, 0.75, 10.947], [0.868, 9.233, 10.793], [7.733, 8.382, 5.223], [0.738, 11.003, 4.962], [4.373, 10.671, 0.464], [9.185, 4.605, 1.279], [6.89, 5.835, 7.493], [3.963, 3.959, 3.695], [8.366, 1.7, 1.695]], "O": [[7.087, 10.297, 1.369], [0.791, 0.316, 2.382], [2.131, 4.95, 1.574], [6.94, 10.062, 7.333], [7.205, 7.883, 2.715], [7.986, 3.897, 5.463], [10.693, 4.188, 5.614], [0.284, 8.569, 7.785], [2.188, 7.603, 1.206], [0.31, 8.86, 2.541], [3.91, 6.177, 2.565], [5.823, 10.399, 5.108], [0.605, 3.932, 8.415], [5.799, 8.143, 0.548], [5.267, 1.068, 2.808], [2.703, 9.925, 9.123], [6.443, 5.694, 1.785], [0.316, 2.701, 1.661], [9.614, 6.674, 7.31], [6.196, 5.975, 4.537], [10.681, 6.921, 0.677], [2.305, 1.931, 8.06], [9.694, 10.645, 0.451], [5.18, 3.708, 6.201], [3.077, 4.403, 8.93], [2.281, 4.044, 6.405], [9.829, 2.504, 10.344], [2.003, 6.919, 9.232], [8.694, 9.182, 9.037], [8.598, 6.023, 3.755], [2.916, 1.812, 1.737], [3.071, 10.546, 3.984], [10.468, 8.131, 5.311], [1.063, 6.362, 6.389], [4.366, 6.549, 8.262], [4.566, 0.877, 8.953], [9.676, 1.83, 5.857], [10.759, 10.986, 8.984], [2.88, 10.615, 6.63], [6.315, 8.133, 8.965], [1.559, 5.204, 4.128], [8.144, 6.982, 0.307], [9.1, 3.844, 7.721], [9.498, 10.267, 6.423], [6.703, 3.652, 2.944], [3.865, 6.03, 10.823], [4.968, 9.315, 2.692], [9.441, 5.361, 9.728], [6.691, 10.715, 9.888], [5.463, 8.042, 6.504], [2.93, 1.781, 5.224]], "Si": [[9.223, 9.15, 5.097], [10.878, 7.357, 6.691], [4.361, 1.213, 1.422], [9.346, 3.433, 6.123], [1.094, 4.924, 5.645], [3.298, 5.962, 9.28], [0.646, 8.132, 1.097], [3.043, 6.247, 1.144], [2.08, 3.486, 8.05], [6.412, 9.257, 6.021], [8.394, 0.161, 1.185], [1.324, 1.512, 1.425], [7.432, 7.066, 4.121], [6.88, 7.175, 1.282], [7.142, 9.512, 8.843], [5.572, 9.567, 1.278], [10.179, 0.4, 5.343], [0.233, 10.275, 3.403], [0.044, 10.806, 10.544], [2.75, 4.881, 3.093], [9.411, 5.935, 0.291], [5.806, 7.082, 7.807], [2.428, 0.269, 5.252], [5.414, 0.658, 10.254]]}}, "structure_relaxed_by_dft": {"cubic_cell_side_angstrom": 11.002, "positions_angstrom": {"Al": [[4.755, 10.59, 3.808], [6.504, 4.729, 6.032], [6.62, 2.184, 2.008], [8.537, 5.598, 8.099], [3.778, 3.235, 5.338], [10.113, 3.674, 9.177], [9.695, 2.883, 1.006], [8.004, 4.823, 2.614], [5.362, 4.998, 3.152], [3.115, 0.371, 8.092], [9.943, 9.754, 8.066], [2.559, 10.328, 10.803], [1.535, 8.531, 9.075]], "N": [[9.543, 10.403, 3.939], [5.568, 1.902, 0.424], [1.395, 0.759, 10.902], [0.859, 9.216, 10.754], [7.703, 8.37, 5.224], [0.726, 10.987, 4.927], [4.363, 10.65, 0.47], [9.152, 4.597, 1.281], [6.876, 5.833, 7.474], [3.956, 3.925, 3.668], [8.357, 1.698, 1.723]], "O": [[7.08, 10.266, 1.388], [0.797, 0.305, 2.345], [2.126, 4.938, 1.55], [6.931, 10.047, 7.333], [7.201, 7.871, 2.713], [7.968, 3.9, 5.443], [10.674, 4.18, 5.609], [0.286, 8.556, 7.753], [2.192, 7.601, 1.195], [0.302, 8.832, 2.535], [3.898, 6.16, 2.563], [5.811, 10.412, 5.114], [0.601, 3.913, 8.397], [5.773, 8.126, 0.554], [5.261, 1.073, 2.809], [2.712, 9.882, 9.101], [6.424, 5.684, 1.791], [0.311, 2.701, 1.664], [9.604, 6.646, 7.276], [6.171, 5.962, 4.538], [10.665, 6.899, 0.669], [2.307, 1.908, 8.046], [9.675, 10.623, 0.45], [5.171, 3.688, 6.189], [3.071, 4.374, 8.928], [2.284, 4.031, 6.393], [9.806, 2.488, 10.327], [1.985, 6.888, 9.215], [8.68, 9.132, 9.019], [8.587, 6.02, 3.767], [2.913, 1.822, 1.737], [3.057, 10.527, 3.958], [10.439, 8.113, 5.276], [1.084, 6.36, 6.362], [4.343, 6.52, 8.221], [4.57, 0.852, 8.921], [9.647, 1.827, 5.846], [10.721, 10.975, 8.947], [2.86, 10.563, 6.607], [6.273, 8.121, 8.96], [1.554, 5.176, 4.105], [8.127, 6.977, 0.306], [9.072, 3.832, 7.711], [9.469, 10.242, 6.4], [6.69, 3.648, 2.955], [3.873, 6.029, 10.794], [4.965, 9.294, 2.71], [9.421, 5.346, 9.707], [6.691, 10.69, 9.882], [5.431, 8.043, 6.496], [2.914, 1.773, 5.225]], "Si": [[9.19, 9.131, 5.066], [10.861, 7.346, 6.658], [4.354, 1.219, 1.421], [9.322, 3.431, 6.113], [1.101, 4.915, 5.629], [3.289, 5.94, 9.257], [0.644, 8.12, 1.083], [3.042, 6.242, 1.137], [2.078, 3.464, 8.033], [6.39, 9.255, 6.019], [8.392, 0.156, 1.222], [1.328, 1.519, 1.403], [7.408, 7.053, 4.127], [6.863, 7.162, 1.282], [7.129, 9.484, 8.84], [5.557, 9.55, 1.29], [10.144, 0.401, 5.32], [0.224, 10.258, 3.376], [0.041, 10.798, 10.508], [2.75, 4.856, 3.074], [9.389, 5.92, 0.295], [5.783, 7.07, 7.789], [2.41, 0.26, 5.234], [5.415, 0.665, 10.23]]}}, "run_times": ["melt and quench on the learned potential PET-MAD-S 1.6 (with VASP's single points, to correct its pressure), 6 runs (99 to 104 atoms): 7,264 to 8,167 s each on 4 vCPUs (AMD EPYC).", "r²SCAN+rVV10 relaxation in VASP, 6 runs (99 to 104 atoms): 164 to 394 s each on 16 vCPUs (AMD EPYC, Intel Xeon).", "r²SCAN response to a field in VASP, 4 runs (99 to 104 atoms): 750 to 1,029 s each on 16 vCPUs (AMD EPYC, Intel Xeon).", "r²SCAN+rVV10 force constants in VASP, 4 runs (99 to 104 atoms): 343 to 739 s each on 16 vCPUs (AMD EPYC, Intel Xeon).", "r²SCAN+rVV10 elastic constants in VASP, 6 runs (99 to 104 atoms): 560 to 1,049 s each on 16 vCPUs (AMD EPYC, Intel Xeon).", "HSE06 levels in VASP, 4 runs (99 to 104 atoms): 120 to 138 s each on 16 vCPUs (AMD EPYC, Intel Xeon).", "r²SCAN optical spectrum in VASP, 4 runs (99 to 104 atoms): 279 to 564 s each on 16 vCPUs (AMD EPYC, Intel Xeon).", "r²SCAN response to a field in VASP (again, by damped steps, as the Born charges had missed their sum rule) (104 atoms): 2,268 s on 16 vCPUs (AMD EPYC)."]}